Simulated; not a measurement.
{"formula": "Sc3Ni2Zn", "space_group": "P4/mmm", "property": "relaxed structure and formation energy", "method": {"name": "r²SCAN", "program": "dft", "known_error": "On alloys and other crystals with few anions or none in our tests, it missed measured formation enthalpies by 0.05 eV per atom and volumes by 1.5% on average. Its competing phases and elements may have used any of our builds. Put on one zero, their energies agreed within 0.13 meV per atom in nine of ten, but about one magnetic run in fifty ended in another state."}, "notes": ["A learned potential took the relaxation's first steps, and DFT finished it. No distortion of lower symmetry was looked for, except any that an order of spins or orbitals brings, so the crystal may be unstable against one.", "The hull is built from a list of measured and predicted phases of these elements, in the same method. Most of those were relaxed by a learned potential and then loosely by DFT, which in a few left the potential's cell as it was.", "In our tests the cohesive energies of 22 transition metals missed by 0.4 eV per atom on average, and a compound carries its elements' errors in proportion.", "The states at the Fermi level are averaged over about 0.1 eV.", "A label such as Sc1 counts that element's sites, in the structure's order.", "The formation energy is relative to hcp Sc (ferromagnetic in r²SCAN, unlike the real metal; the moments lower that metal by about 40 meV per Sc atom), ferromagnetic fcc Ni and hcp Zn.", "Our list of phases has no other structure of this formula, so none was compared."], "structure": {"cell": {"a": 3.2, "c": 9.682}, "sites": [["Sc", "1a", 0, 0, 0], ["Sc", "2g", 0, 0, 0.3174], ["Ni", "2h", 0.5, 0.5, 0.161], ["Zn", "1d", 0.5, 0.5, 0.5]], "relaxed_in": "r²SCAN", "before_relaxation": {"source": "a calculated one from the Alexandria database", "space_group": "P4/mmm", "cell": {"a": 3.229, "c": 9.721}, "sites": [["Sc", "1a", 0, 0, 0], ["Sc", "2g", 0, 0, 0.3174], ["Ni", "2h", 0.5, 0.5, 0.1621], ["Zn", "1d", 0.5, 0.5, 0.5]]}}, "values": {"formation_energy_eV_per_atom": -0.447, "energy_above_hull_meV_per_atom": 0, "cohesive_energy_eV_per_atom": 4.26, "band_gap_eV": 0.0, "states_at_fermi_level_per_eV_per_atom": 0.61, "unenhanced_sommerfeld_coefficient_mJ_per_K2_per_mol_of_atoms": 1.43, "density_g_per_cm3": 5.32, "volume_Å3_per_atom": 16.52, "magnetic_order": "none", "dimensions_of_bonding": 3, "is_polar": false, "nearest_neighbours_Å": {"Sc–Ni": 2.72, "Sc–Zn": 2.87}, "neighbours": {"Sc1": "8 Ni at 2.75 Å and 6 Sc (2 at 3.07 and 4 at 3.20 Å)", "Sc2": "4 Ni at 2.72 Å, 4 Zn at 2.87 Å and 6 Sc (1 at 3.07, 4 at 3.20 and 1 at 3.54 Å)", "Ni": "8 Sc (4 at 2.72 and 4 at 2.75 Å), 5 Ni (1 at 3.12 and 4 at 3.20 Å) and 1 Zn at 3.28 Å", "Zn": "8 Sc at 2.87 Å, 4 Zn at 3.20 Å and 2 Ni at 3.28 Å"}, "lowest_mixture_of_other_formulas": [{"formula": "Sc2NiZn", "space_group": "P4/mmm", "share_of_atoms": 0.667, "formation_energy_eV_per_atom": -0.438, "structure_is_from": "Alexandria"}, {"formula": "ScNi", "space_group": "Pm-3m", "share_of_atoms": 0.333, "formation_energy_eV_per_atom": -0.466, "structure_is_from": "the Materials Project"}], "energy_above_that_mixture_meV_per_atom": 0}, "notes_on_the_results": {"notes": ["The relaxed crystal is itself among the listed phases, one from Alexandria.", "No lower state came from starting with parallel or opposed spins."]}, "run_times": {"relaxation_and_ground_state": ["The learned potential PET-OMat, first guess at the structure, which DFT may not use (6 atoms): 12 s on 4 vCPUs (AMD EPYC).", "r²SCAN single point, 13 runs: from 6 s (6 atoms, 324 k-points, light settings) to 33 s (12 atoms, 200 k-points, spin-polarised, light settings) on 4 vCPUs (AMD EPYC), summing to 3.0 min.", "r²SCAN relaxation (6 atoms, 384 k-points, 5 steps): 13 s on 4 vCPUs (AMD EPYC).", "r²SCAN single point with band energies (6 atoms, 432 k-points, bands at 207 k-points): 16 s on 4 vCPUs (AMD EPYC).", "Together these used 15 vCPU-minutes."]}}